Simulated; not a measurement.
{"formula": "MoSeS", "space_group": "P-3m1", "property": "self-trapping of a carrier as a small polaron", "of": {"carrier": "electron"}, "method": {"name": "r²SCAN+rVV10 supercell at one k-point, searched from several distortions in PBEsol, with the carrier's self-interaction avoided by taking its energy from an orbital of the distorted, neutral cell and its forces from a run with a twentieth of it", "program": "VASP 6.6.1, with our DFT code for the permittivities", "known_error": "In 34 cases in oxides and halides, of which only three were free holes, it agreed with measurement on whether a carrier traps itself."}, "notes": ["A starting distortion around a single atom was calculated for Mo, and for no other element."], "caution": "The crystal's structure or ground state is in some doubt; see the notes after the results.", "structure": {"cell": {"a": 3.241, "c": 12.871}, "sites": [["Mo", "2c", 0, 0, 0.2375], ["Se", "2d", "1/3", "2/3", 0.3688], ["S", "2d", "1/3", "2/3", 0.1193]], "relaxed_in": "r²SCAN+rVV10", "starting_structure": "a calculated one from the Materials Project"}, "values": {"trapping_energy_eV": 0.0}, "ground_state": {"method": "r²SCAN+rVV10", "program": "our DFT code", "energy_above_hull_meV_per_atom": 16, "magnetic_order": "none"}, "notes_on_the_results": {"notes": ["The supercell has 54 atoms, and its images lie 9.7 Å apart. In that cell, at one mean-value k-point, away from Γ, VASP relaxed two starting distortions with PBEsol, in which none bound the electron, and then the likeliest of them with r²SCAN+rVV10. In r²SCAN+rVV10, at that k-point, the undistorted cell's lowest empty orbital is 80% on Mo, 15% on Se and 5% on S, counting only what lies within spheres about the atoms, which would miss much of it if it is s-like.", "No self-trapped electron was found. From the likeliest starting structure it spread too far to count as localised in both functionals, even when the forces that it exerts on the atoms were artificially increased. So the trapping energy is given as 0. A large polaron, wider than the cell, isn't ruled out.", "The remaining notes are on the crystal's structure and ground state.", "At its size, the gap in r²SCAN+rVV10 is typically 20 to 40% too narrow, by our tests, and can be under half the real one."]}, "run_times": {"this_property": ["Our DFT code, r²SCAN single point, 2 runs (6 atoms): 4 s (98 k-points) and 16 s (432 k-points) on 4 vCPUs.", "Our DFT code, r²SCAN single point with band energies, 3 runs (6 atoms, 225 k-points): from 3 s (bands at 21 k-points) to 8 s (bands at 31 k-points) on 4 vCPUs, summing to 19 s.", "Our DFT code, r²SCAN DFPT Γ-point phonons, permittivity and Born charges with their ground state (6 atoms, 225 k-points, further k-points of its own for the field's response): 49 s on 4 vCPUs (Intel Xeon 6975P-C)."]}}